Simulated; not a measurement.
{"formula": "Ca2AuAs2", "space_group": "C2/m", "property": "electric field gradients and quadrupole couplings", "method": {"name": "r²SCAN", "program": "dft", "known_error": "These runs use's own PAW data, which differ from the ground state's."}, "notes": ["The gradients are for atoms at rest. Vzz is the tensor's principal value of largest size. A coupling is the size of eQVzz/h, for the isotope's tabulated quadrupole moment Q (Stone, IAEA, INDC(NDS)-0833, 2021). A site's number counts its element's sites in the structure's order.", "Spin–orbit coupling is left out, which can move the gradients at and beside Au. In our tests it moved some heavy elements' by next to nothing, and Bi's in Bi₂Se₃ by over half."], "structure": {"cell": {"a": 11.257, "b": 4.309, "c": 10.664, "beta": 113.82}, "sites": [["Ca", "4i", 0.0841, 0, 0.4038], ["Ca", "4i", 0.304, 0, 0.8409], ["Au", "4i", 0.4231, 0, 0.1867], ["As", "4i", 0.0654, 0, 0.931], ["As", "4i", 0.3293, 0, 0.3693]], "relaxed_in": "r²SCAN", "starting_structure": "a calculated one from the Alexandria database"}, "values": {"sites": {"Ca1": {"Vzz_1e21_V_per_m2": -1.28, "asymmetry": 0.74, "isotope": "43Ca", "quadrupole_coupling_size_MHz": 1.26, "highest_NQR_line_MHz": 0.254}, "Ca2": {"Vzz_1e21_V_per_m2": 1.53, "asymmetry": 0.4, "isotope": "43Ca", "quadrupole_coupling_size_MHz": 1.51, "highest_NQR_line_MHz": 0.317}, "Au": {"Vzz_1e21_V_per_m2": 45.1, "asymmetry": 0.16, "Vzz_axis": "at 83° to its shortest bond (to As)", "isotope": "197Au", "quadrupole_coupling_size_MHz": 597, "highest_NQR_line_MHz": 300}, "As1": {"Vzz_1e21_V_per_m2": 19.8, "asymmetry": 0.78, "isotope": "75As", "quadrupole_coupling_size_MHz": 149, "highest_NQR_line_MHz": 81.6}, "As2": {"Vzz_1e21_V_per_m2": 15.6, "asymmetry": 0.14, "isotope": "75As", "quadrupole_coupling_size_MHz": 117, "highest_NQR_line_MHz": 58.8}}}, "ground_state": {"method": "r²SCAN", "program": "dft", "energy_above_hull_meV_per_atom": 96, "magnetic_order": "none"}, "notes_on_the_results": {"notes": ["By Löwdin's projections in the DFT code, Au's d orbitals hold 9.64 electrons, and dxy + dx²−y² − (dxz + dyz)/2 − dz² is −0.05, with z along the axis of Vzz. These counts move charge from anions to cations, so they compare only between sites with like neighbours, and to about 0.03 electron. A positive imbalance makes Vzz more positive, but uneven p orbitals, which aren't counted, often outweigh it.", "The gradient at Au is less sure than the known error says. Those of linear gold(I) were 11 to 38% too small, and those of square-planar gold(III) up to 1.9 mm/s off, most of all where the measured one is near zero.", "At Ca1, Ca2, As1 and As2, a coarser mesh of k-points may change the gradient by up to a quarter, or by 0.04 × 10²¹ V/m² where it is small."]}, "run_times": {"this_property": ["r²SCAN single point with electric field gradients (10 atoms, 1,680 k-points): 45 s on 16 vCPUs (Intel Xeon).", "r²SCAN single point with electric field gradients on a coarser k-mesh as a check (10 atoms, 960 k-points): 1.7 min on 4 vCPUs (Intel Xeon).", "r²SCAN single point (10 atoms, 480 k-points): 25 s on 16 vCPUs (Intel Xeon).", "Together these used 25 vCPU-minutes."]}}